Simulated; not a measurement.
{"formula": "Rb4PdPtAs2", "space_group": "C2/m", "property": "band gap", "method": {"name": "HSE06, without phonons or spin–orbit coupling", "program": "dft", "known_error": "In our tests HSE06 closed several narrow gaps, of up to 0.3 eV, and an optical one of 0.75 eV. A zero can also be false where the real crystal has a lower symmetry."}, "notes": ["The remaining notes are on the crystal's structure and ground state.", "r²SCAN+rVV10 can give a metal moments that are too large, or that the real one lacks, and can choose the wrong order."], "caution": "The crystal's structure or ground state is in some doubt; see the notes after the results.", "structure": {"cell": {"a": 7.873, "b": 10.302, "c": 5.852, "beta": 90.69}, "sites": [["Rb", "8j", 0.1519, 0.3286, 0.7495], ["Pd", "2a", 0, 0, 0], ["Pt", "2c", 0, 0, 0.5], ["As", "4i", 0.2466, 0, 0.7466]], "relaxed_in": "r²SCAN+rVV10", "starting_structure": "a guess, made by putting other elements into another crystal's structure, and relaxing or resizing it with learned potentials"}, "values": {"band_gap_eV": 0.0, "sizes_of_the_largest_moments_within_atomic_spheres_μB": {"Pt": 0.27, "As": 0.12, "Pd": 0.11}}, "ground_state": {"method": "r²SCAN+rVV10", "program": "dft", "energy_above_hull_meV_per_atom": 0, "band_gap_eV": 0.0, "band_gap_with_spin_orbit_eV": 0.0, "magnetic_order": "ferromagnetic", "kind_of_order_is_decided_in_this_method": false}, "notes_on_the_results": {"notes": ["Neither spin has a gap at the Fermi level in HSE06.", "The remaining notes are on the crystal's structure and ground state.", "The magnetic order is undecided, since the lowest states are too close to rank with confidence."]}, "run_times": {"this_property": ["HSE06 single point with band energies (8 atoms, 75 k-points, bands at 9 k-points, spin-polarised): 1.9 min on 16 vCPUs (Intel Xeon)."]}}